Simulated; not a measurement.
{"formula": "LaNi2P4", "space_group": "I4/mmm", "property": "orbital make-up of the electronic states", "method": {"name": "r²SCAN, with Löwdin's projections of the states", "program": "our DFT code", "known_error": "In our tests on 61 crystals, our DFT code and VASP agreed within 0.05 eV on a centre and 1 point on a share nine times in ten, but another choice of orbitals often changes a share by 10 to 60% of itself, and typically moves a centre by 0.1 eV, or by 0.3 for an early metal's d and 0.7 for a metal's p."}, "notes": ["Our DFT code projects the states on free atoms' orbitals, made orthogonal by Löwdin's method, and our own script averages over energy, so counts and shares are approximate.", "A shell's centre is the mean energy of the middle 80% of its filled states, over all its element's atoms, and its marks are the means around their 10% and 90% points. Its count includes its share of the bonds, so a formally empty shell has one too.", "Energies are from the Fermi level, and states are counted down to −12 eV, or −17 for La 5d and P 3p. A shell may have gaps between its marks, so its centre is a mean and needn't be a level. Weight in a distant band can pull a mark far out, and the centre too.", "Densities of states are of both spins, and are converged to about 5%, except beside narrow peaks and in dips. Those at the Fermi level are averaged over about 0.1 eV, so beside a steep edge they take in its tail.", "The rest of the states lies in shells that aren't named, such as most elements' outer s, or in no orbital, as between the atoms. Most metals' empty p shells aren't projected on, so their neighbours' counts and shares take in part of that weight.", "The d shell of La is wide enough to take in part of the neighbours' states, so its weight in the filled states and at the Fermi level can be too high.", "The f shell of La is empty in the free atom, so its count is mixed in from other states, and its weight in the filled states and at the Fermi level depends much on the projection."], "values": {"filled_shells": {"La 5d": {"electrons_per_atom": 2.0, "centre_eV": -3.94, "lower_mark_eV": null, "upper_mark_eV": -0.8}, "La 4f": {"electrons_per_atom": 0.3, "centre_eV": -1.72, "lower_mark_eV": -5.4, "upper_mark_eV": -0.2}, "Ni 3d": {"electrons_per_atom": 8.9, "centre_eV": -2.79, "lower_mark_eV": -4.8, "upper_mark_eV": -1.1}, "P 3p": {"electrons_per_atom": 3.6, "centre_eV": -5.1, "lower_mark_eV": -9.2, "upper_mark_eV": -1.7}}, "states_at_the_fermi_level_per_eV_per_atom": 0.24, "mean_states_per_eV_per_atom_in_ranges_from_the_fermi_level": {"−1.5 to 0 eV": 0.5, "−0.3 to 0 eV": 0.36, "0 to 0.3 eV": 0.2, "0 to 1.5 eV": 0.47}, "shares_at_the_fermi_level_percent": {"Ni 3d": 36, "P 3p": 35, "La 5d": 10, "La 4f": 8, "the rest": 10}, "states_at_the_fermi_level_per_eV_per_atom_of_its_element": {"La 5d": 0.17, "La 4f": 0.14, "Ni 3d": 0.31, "P 3p": 0.15}}, "structure": {"cell": {"a": 6.553, "c": 5.428}, "sites": [["La", "2a", 0, 0, 0], ["Ni", "4d", 0, 0.5, 0.25], ["P", "8j", 0.2616, 0.5, 0]], "relaxed_in": "r²SCAN", "starting_structure": "a calculated one from the Alexandria database"}, "ground_state": {"method": "r²SCAN", "program": "our DFT code", "energy_above_hull_meV_per_atom": 45, "magnetic_order": "none"}, "notes_on_the_results": {"notes": ["Part of La 5d lies far down, among the s bands, which pull its lower mark down to −11.5 eV, so that isn't given as a value.", "Within 1.5 eV of the Fermi level the density of states, per eV and atom and averaged over about 0.1 eV, is highest (0.70) at −1.20 eV. Within 1.5 eV of the Fermi level it is lowest (0.18) at +0.25 eV."]}, "run_times": {"this_property": ["Our DFT code, r²SCAN single point with density of states (7 atoms, 9×9×9 k-mesh, 16×16×16 k-mesh for the density of states): 13 s on 16 vCPUs (AMD EPYC)."]}}